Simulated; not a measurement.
{"material": "Sn on AlN(10-10)", "family": "contacts to nitride semiconductors", "design": {"semiconductor": "AlN", "face": "(10-10)", "contact": "Sn"}, "name": "Sn on AlN(10-10)", "semiconductor": "AlN", "semiconductor_face": "(10-10)", "contact": "Sn", "contact_structure": "white tin", "contact_space_group": "I4_1/amd", "spin": "none, so any magnetic order is left out", "terminating_element": null, "segregated_element": null, "method": "Periodic cells of alternating semiconductor and contact, each with two interfaces and its own orientation of the contact, which takes the strain. The learned potential PET-MAD chose each cell's endings and arrangement. Our DFT code then relaxed all but the semiconductor's middle in r²SCAN (PAW, 480 eV). A barrier joins r²SCAN's Fermi level to the bulk's HSE06 band edges through the electrostatic potential in that middle, with spin–orbit coupling in the valence edge. It and the interface energy are means of the cell's two interfaces. The interface energy is against the bulk semiconductor and the strained contact, whose strain energy is the learned potential's, at the chemical potentials given, and against the pure element for any added atoms. A relaxation has settled once its forces are under 0.12 eV/Å and the next step promises under 0.03 eV, or once they are under 0.35 eV/Å and two steps have gained under 0.03 eV.", "check_against_measurements": {"summary": "This method failed its comparison with measurements on such contacts. Against published electron barriers of 13 contacts on GaN and AlN, it was 1.16 eV off (root mean square), though studies of n-type and p-type layers differ by more than that among themselves. Within one study, the difference between two contacts was 1.00 eV off, which is worse than the 0.42 eV of predicting none. AlGaN₂, BN, most compounds and interface energies are unchecked. That comparison came before the search was made to favour stoichiometric faces, and a rerun of most of its cases was still worse than predicting none. The calculated gaps of GaN and AlN are 3.15 and 5.61 eV, against a measured 3.43 (Liu et al., MRS Proceedings) and 6.02 (Physical Review B 82, 075208, 2010). So these values are this method's, and aren't known to be a real contact's.", "properties": {}}, "notes": ["every interface is clean and at 0 K; the search lets the outer 3 to 4 Å of each crystal mix, which for a reactive metal can take up most or all of the contact, as that may be only 11 Å thick", "the search is short and can miss the lowest arrangement, and the barriers have no image lowering or band bending", "the k-mesh is shifted to leave out the zone's centre, so states at a band's very edge aren't sampled; a negative barrier means that the Fermi level lies in the band, and its size is rough", "VASP supplied the band edges' small steps from the k-mesh to the true extrema, and the spin–orbit shift"], "caution": "Some of these results are doubtful; see the notes after them.", "electron_barrier_eV": 2.48, "hole_barrier_eV": 3.13, "hse06_band_gap_eV": 5.61, "interface_energy_J_per_m2": 1.83, "values_are": "means over the cells", "cells_without_a_result": 0, "barrier_standard_error_eV": 0.16, "barrier_standard_error_is": "from the 0.27 eV by which such a contact's cells usually scatter", "chemical_potentials_against_the_elements_eV": {"Al": -1.63, "N": -1.63, "Sn": 0.0}, "cells": [{"contact_face": "(100)", "contact_strains_percent": [5.6, 4.1], "area_angstrom2": 61.8, "formula": "Al72N72Sn36", "electron_barrier_eV": 2.41, "hole_barrier_eV": 3.2, "interface_energy_J_per_m2": 1.75, "k_mesh": [4, 4, 1], "largest_force_eV_per_angstrom": 0.083, "relaxation_settled": true, "thickest_mixed_layer_angstrom": 0.0, "contact_atoms": 36, "contact_atoms_over_3.6_angstrom_from_the_semiconductors": 24, "structure_from_the_learned_potential": {"lattice_angstrom": [[6.212, 0.0, 0.0], [0.0, 9.947, 0.0], [1.544, -0.825, 41.109]], "species": ["Sn", "Sn", "Sn", "Sn", "Sn", "Sn", "Sn", "Sn", "Sn", "Sn", "Sn", "Sn", "Al", "Al", "N", "N", "N", "N", "Al", "Al", "N", "N", "Al", "Al", "Al", "Al", "N", "N", "Al", "Al", "N", "N", "N", "N", "Al", "Al", "N", "N", "N", "N", "Al", "Al", "Al", "Al", "Al", "N", "Al", "N", "Al", "N", "Al", "N", "Al", "N", "Al", "N", "Al", "N", "Al", "N", "Al", "N", "Al", "N", "Al", "N", "Al", "N", "Al", "N", "Al", "N", "Al", "N", "Al", "N", "Al", "N", "Al", "N", "Al", "N", "Al", "N", "Al", "N", "Al", "N", "Al", "N", "Al", "N", "Al", "N", "Al", "N", "Al", "N", "Al", "N", "Al", "N", "Al", "N", "Al", "N", "Al", "N", "Al", "N", "Al", "N", "Al", "N", "Al", "N", "Al", "N", "Al", "N", "Al", "N", "Al", "N", "Al", "Al", "Al", "Al", "N", "N", "N", "N", "Al", "Al", "N", "N", "N", "N", "Al", "Al", "N", "N", "Al", "Al", "Al", "Al", "N", "N", "Al", "Al", "N", "N", "N", "N", "Al", "Al", "Sn", "Sn", "Sn", "Sn", "Sn", "Sn", "Sn", "Sn", "Sn", "Sn", "Sn", "Sn", "Sn", "Sn", "Sn", "Sn", "Sn", "Sn", "Sn", "Sn", "Sn", "Sn", "Sn", "Sn"], "cartesian_positions_angstrom": [[0.006, 6.765, -16.616], [3.111, 6.764, -16.616], [0.01, 0.066, -16.405], [3.116, 0.064, -16.405], [3.106, 3.279, -16.223], [-0.0, 3.281, -16.224], [0.008, 5.354, -13.987], [3.114, 5.354, -13.987], [0.004, 8.384, -13.455], [3.11, 8.384, -13.454], [0.001, 2.007, -13.23], [3.106, 2.007, -13.23], [3.104, 4.913, -11.213], [-0.002, 4.913, -11.213], [-0.002, 3.047, -11.19], [3.104, 3.047, -11.19], [6.211, 8.107, -11.188], [3.105, 8.107, -11.188], [-0.003, 9.952, -11.05], [3.103, 9.952, -11.05], [1.551, 5.562, -10.375], [4.657, 5.562, -10.375], [1.552, 7.463, -10.363], [4.658, 7.463, -10.363], [4.657, 2.501, -10.297], [1.551, 2.501, -10.297], [4.656, 0.62, -10.262], [1.55, 0.62, -10.262], [1.552, 4.987, -8.52], [4.658, 4.987, -8.52], [1.552, 8.043, -8.549], [4.658, 8.043, -8.549], [4.658, 3.095, -8.519], [1.552, 3.095, -8.519], [4.658, 9.938, -8.461], [1.552, 9.938, -8.461], [-0.001, 5.572, -7.642], [3.105, 5.573, -7.642], [-0.001, 0.599, -7.609], [3.105, 0.599, -7.609], [3.105, 7.466, -7.63], [-0.001, 7.466, -7.63], [3.105, 2.503, -7.613], [6.211, 2.503, -7.613], [3.106, 0.009, -5.809], [3.106, 8.058, -5.842], [3.106, 4.988, -5.823], [3.106, 3.09, -5.833], [6.212, 0.009, -5.809], [6.212, 8.058, -5.842], [6.212, 4.988, -5.823], [6.212, 3.09, -5.833], [1.553, 7.475, -4.931], [1.553, 5.576, -4.931], [1.553, 2.501, -4.931], [1.553, 0.602, -4.931], [4.659, 7.475, -4.931], [4.659, 5.576, -4.931], [4.659, 2.501, -4.931], [4.659, 0.602, -4.931], [4.659, 0.014, -3.138], [4.659, 8.062, -3.138], [4.659, 4.988, -3.138], [4.659, 3.089, -3.138], [1.553, 0.014, -3.138], [1.553, 8.062, -3.138], [1.553, 4.988, -3.138], [1.553, 3.089, -3.138], [3.106, 7.475, -2.242], [3.106, 5.576, -2.242], [3.106, 2.501, -2.242], [3.106, 0.602, -2.242], [6.212, 7.475, -2.242], [6.212, 5.576, -2.242], [6.212, 2.501, -2.242], [6.212, 0.602, -2.242], [6.212, 0.014, -0.448], [6.212, 8.062, -0.448], [6.212, 4.988, -0.448], [6.212, 3.089, -0.448], [3.106, 0.014, -0.448], [3.106, 8.062, -0.448], [3.106, 4.988, -0.448], [3.106, 3.089, -0.448], [4.659, 7.475, 0.448], [4.659, 5.576, 0.448], [4.659, 2.501, 0.448], [4.659, 0.602, 0.448], [1.553, 7.475, 0.448], [1.553, 5.576, 0.448], [1.553, 2.501, 0.448], [1.553, 0.602, 0.448], [1.553, 0.014, 2.242], [1.553, 8.062, 2.242], [1.553, 4.988, 2.242], [1.553, 3.089, 2.242], [4.659, 0.014, 2.242], [4.659, 8.062, 2.242], [4.659, 4.988, 2.242], [4.659, 3.089, 2.242], [6.212, 7.475, 3.138], [6.212, 5.576, 3.138], [6.212, 2.501, 3.138], [6.212, 0.602, 3.138], [3.106, 7.475, 3.138], [3.106, 5.576, 3.138], [3.106, 2.501, 3.138], [3.106, 0.602, 3.138], [3.106, 0.014, 4.931], [3.106, 8.062, 4.931], [3.106, 4.988, 4.931], [3.106, 3.089, 4.931], [6.212, 0.014, 4.931], [6.212, 8.062, 4.931], [6.212, 4.988, 4.931], [6.212, 3.089, 4.931], [1.553, 7.47, 5.808], [1.553, 5.573, 5.842], [1.553, 2.502, 5.823], [1.553, 0.605, 5.833], [4.659, 7.47, 5.808], [4.658, 5.573, 5.842], [4.659, 2.502, 5.823], [4.658, 0.605, 5.833], [1.554, 9.966, 7.612], [4.66, 9.966, 7.612], [1.554, 4.982, 7.631], [4.66, 4.982, 7.631], [1.554, 8.061, 7.608], [4.66, 8.061, 7.609], [4.66, 3.088, 7.641], [1.554, 3.088, 7.641], [0.001, 7.453, 8.46], [3.107, 7.453, 8.46], [0.001, 0.612, 8.518], [3.106, 0.612, 8.518], [0.0, 5.558, 8.55], [3.106, 5.558, 8.55], [6.213, 2.504, 8.52], [3.107, 2.504, 8.52], [0.001, 8.084, 10.259], [3.107, 8.084, 10.259], [0.002, 9.964, 10.296], [3.108, 9.964, 10.296], [3.107, 4.98, 10.367], [0.002, 4.98, 10.367], [0.002, 3.078, 10.374], [3.108, 3.078, 10.374], [4.659, 7.469, 11.046], [1.553, 7.469, 11.046], [4.66, 5.625, 11.192], [1.554, 5.625, 11.192], [1.554, 0.563, 11.19], [4.66, 0.563, 11.19], [4.66, 2.431, 11.211], [1.554, 2.431, 11.211], [4.659, 9.474, 13.229], [1.553, 9.474, 13.229], [4.664, 5.935, 13.462], [1.558, 5.935, 13.462], [4.669, 2.887, 13.977], [1.563, 2.887, 13.977], [4.668, 0.806, 16.203], [1.562, 0.805, 16.202], [1.57, 7.5, 16.504], [4.675, 7.503, 16.502], [1.561, 4.307, 16.595], [4.666, 4.31, 16.596], [4.664, 9.23, 19.149], [4.669, 2.493, 19.074], [4.666, 5.904, 19.343], [1.56, 5.907, 19.342], [1.558, 9.234, 19.15], [1.563, 2.496, 19.076], [1.56, 0.919, 21.975], [1.558, 4.107, 21.994], [1.557, 7.7, 21.865], [4.663, 7.702, 21.865], [4.666, 0.922, 21.975], [4.664, 4.109, 21.995]]}, "structure_relaxed_in_r2scan": {"lattice_angstrom": [[6.212, 0.0, 0.0], [0.0, 9.947, 0.0], [1.561, -0.022, 40.661]], "species": ["Sn", "Sn", "Sn", "Sn", "Sn", "Sn", "Sn", "Sn", "Sn", "Sn", "Sn", "Sn", "Al", "Al", "N", "N", "N", "N", "Al", "Al", "N", "N", "Al", "Al", "Al", "Al", "N", "N", "Al", "Al", "N", "N", "N", "N", "Al", "Al", "N", "N", "N", "N", "Al", "Al", "Al", "Al", "Al", "N", "Al", "N", "Al", "N", "Al", "N", "Al", "N", "Al", "N", "Al", "N", "Al", "N", "Al", "N", "Al", "N", "Al", "N", "Al", "N", "Al", "N", "Al", "N", "Al", "N", "Al", "N", "Al", "N", "Al", "N", "Al", "N", "Al", "N", "Al", "N", "Al", "N", "Al", "N", "Al", "N", "Al", "N", "Al", "N", "Al", "N", "Al", "N", "Al", "N", "Al", "N", "Al", "N", "Al", "N", "Al", "N", "Al", "N", "Al", "N", "Al", "N", "Al", "N", "Al", "N", "Al", "N", "Al", "N", "Al", "Al", "Al", "Al", "N", "N", "N", "N", "Al", "Al", "N", "N", "N", "N", "Al", "Al", "N", "N", "Al", "Al", "Al", "Al", "N", "N", "Al", "Al", "N", "N", "N", "N", "Al", "Al", "Sn", "Sn", "Sn", "Sn", "Sn", "Sn", "Sn", "Sn", "Sn", "Sn", "Sn", "Sn", "Sn", "Sn", "Sn", "Sn", "Sn", "Sn", "Sn", "Sn", "Sn", "Sn", "Sn", "Sn"], "cartesian_positions_angstrom": [[0.008, 6.576, -16.708], [3.114, 6.576, -16.708], [0.006, -0.189, -16.246], [3.112, -0.19, -16.246], [3.105, 2.933, -15.874], [-0.001, 2.933, -15.874], [0.004, 5.386, -14.018], [3.11, 5.386, -14.018], [-0.001, 8.311, -13.468], [3.105, 8.311, -13.468], [-0.001, 1.885, -13.134], [3.105, 1.885, -13.134], [3.106, 4.947, -11.263], [0.0, 4.947, -11.263], [-0.0, 3.086, -11.178], [3.106, 3.086, -11.178], [6.212, 8.143, -11.19], [3.106, 8.143, -11.19], [-0.0, 9.987, -11.07], [3.106, 9.987, -11.07], [1.553, 5.588, -10.385], [4.659, 5.588, -10.385], [1.553, 7.488, -10.377], [4.659, 7.488, -10.377], [4.659, 2.529, -10.301], [1.553, 2.529, -10.301], [4.659, 0.64, -10.241], [1.553, 0.64, -10.241], [1.553, 5.004, -8.549], [4.659, 5.004, -8.549], [1.553, 8.057, -8.544], [4.659, 8.057, -8.544], [4.659, 3.112, -8.509], [1.553, 3.112, -8.509], [4.659, 9.954, -8.471], [1.553, 9.954, -8.471], [0.0, 5.582, -7.646], [3.106, 5.582, -7.646], [-0.0, 0.609, -7.6], [3.106, 0.609, -7.6], [3.106, 7.476, -7.639], [-0.0, 7.476, -7.639], [3.106, 2.515, -7.618], [6.212, 2.515, -7.618], [3.106, 0.012, -5.816], [3.106, 8.061, -5.838], [3.106, 4.993, -5.838], [3.106, 3.095, -5.827], [6.212, 0.012, -5.816], [6.212, 8.061, -5.838], [6.212, 4.993, -5.838], [6.212, 3.095, -5.827], [1.553, 7.475, -4.931], [1.553, 5.576, -4.931], [1.553, 2.501, -4.931], [1.553, 0.602, -4.931], [4.659, 7.475, -4.931], [4.659, 5.576, -4.931], [4.659, 2.501, -4.931], [4.659, 0.602, -4.931], [4.659, 0.014, -3.138], [4.659, 8.062, -3.138], [4.659, 4.988, -3.138], [4.659, 3.089, -3.138], [1.553, 0.014, -3.138], [1.553, 8.062, -3.138], [1.553, 4.988, -3.138], [1.553, 3.089, -3.138], [3.106, 7.475, -2.242], [3.106, 5.576, -2.242], [3.106, 2.501, -2.242], [3.106, 0.602, -2.242], [6.212, 7.475, -2.242], [6.212, 5.576, -2.242], [6.212, 2.501, -2.242], [6.212, 0.602, -2.242], [6.212, 0.014, -0.448], [6.212, 8.062, -0.448], [6.212, 4.988, -0.448], [6.212, 3.089, -0.448], [3.106, 0.014, -0.448], [3.106, 8.062, -0.448], [3.106, 4.988, -0.448], [3.106, 3.089, -0.448], [4.659, 7.475, 0.448], [4.659, 5.576, 0.448], [4.659, 2.501, 0.448], [4.659, 0.602, 0.448], [1.553, 7.475, 0.448], [1.553, 5.576, 0.448], [1.553, 2.501, 0.448], [1.553, 0.602, 0.448], [1.553, 0.014, 2.242], [1.553, 8.062, 2.242], [1.553, 4.988, 2.242], [1.553, 3.089, 2.242], [4.659, 0.014, 2.242], [4.659, 8.062, 2.242], [4.659, 4.988, 2.242], [4.659, 3.089, 2.242], [6.212, 7.475, 3.138], [6.212, 5.576, 3.138], [6.212, 2.501, 3.138], [6.212, 0.602, 3.138], [3.106, 7.475, 3.138], [3.106, 5.576, 3.138], [3.106, 2.501, 3.138], [3.106, 0.602, 3.138], [3.106, 0.014, 4.931], [3.106, 8.062, 4.931], [3.106, 4.988, 4.931], [3.106, 3.089, 4.931], [6.212, 0.014, 4.931], [6.212, 8.062, 4.931], [6.212, 4.988, 4.931], [6.212, 3.089, 4.931], [1.553, 7.47, 5.814], [1.553, 5.57, 5.839], [1.553, 2.502, 5.842], [1.553, 0.604, 5.831], [4.659, 7.47, 5.814], [4.659, 5.57, 5.839], [4.659, 2.502, 5.842], [4.659, 0.604, 5.831], [1.554, 9.969, 7.625], [4.66, 9.969, 7.625], [1.554, 4.978, 7.64], [4.66, 4.978, 7.64], [1.554, 8.062, 7.596], [4.66, 8.062, 7.596], [4.66, 3.084, 7.654], [1.554, 3.084, 7.654], [0.001, 7.455, 8.463], [3.107, 7.455, 8.463], [0.001, 0.614, 8.522], [3.106, 0.614, 8.522], [0.001, 5.557, 8.544], [3.106, 5.557, 8.544], [6.212, 2.504, 8.562], [3.107, 2.504, 8.562], [0.001, 8.086, 10.227], [3.107, 8.086, 10.227], [0.001, 9.975, 10.318], [3.107, 9.975, 10.318], [3.107, 4.98, 10.376], [0.001, 4.98, 10.376], [0.001, 3.078, 10.407], [3.107, 3.078, 10.407], [4.66, 7.485, 11.046], [1.554, 7.485, 11.046], [4.66, 5.641, 11.184], [1.554, 5.641, 11.184], [1.554, 0.569, 11.208], [4.66, 0.569, 11.208], [4.66, 2.429, 11.294], [1.554, 2.429, 11.294], [4.661, 9.229, 13.152], [1.555, 9.229, 13.152], [4.661, 5.8, 13.445], [1.555, 5.8, 13.445], [4.662, 2.968, 14.08], [1.556, 2.968, 14.08], [4.665, 0.55, 15.742], [1.559, 0.55, 15.742], [1.56, 7.238, 16.184], [4.666, 7.238, 16.184], [1.558, 4.251, 16.837], [4.664, 4.251, 16.837], [4.665, 8.967, 18.566], [4.666, 2.057, 18.805], [4.667, 5.844, 19.419], [1.562, 5.844, 19.419], [1.559, 8.968, 18.566], [1.56, 2.057, 18.805], [1.569, 1.385, 21.754], [1.56, 4.363, 21.947], [1.557, 8.266, 21.487], [4.663, 8.266, 21.487], [4.675, 1.385, 21.754], [4.666, 4.364, 21.947]]}}, {"contact_face": "(101)", "contact_strains_percent": [5.6, -0.9], "area_angstrom2": 61.8, "formula": "Al72N72Sn30", "electron_barrier_eV": 2.51, "hole_barrier_eV": 3.1, "interface_energy_J_per_m2": 1.74, "k_mesh": [4, 4, 1], "largest_force_eV_per_angstrom": 0.077, "relaxation_settled": true, "thickest_mixed_layer_angstrom": 0.0, "contact_atoms": 30, "contact_atoms_over_3.6_angstrom_from_the_semiconductors": 18, "structure_from_the_learned_potential": {"lattice_angstrom": [[-6.212, 0.0, 0.0], [-3.106, -9.947, 0.0], [-1.551, -4.067, 38.372]], "species": ["Sn", "Sn", "Sn", "Sn", "Sn", "Sn", "Sn", "Sn", "Sn", "Sn", "Sn", "Sn", "Al", "Al", "N", "N", "N", "N", "Al", "Al", "N", "N", "Al", "Al", "Al", "Al", "N", "N", "Al", "Al", "N", "N", "N", "N", "Al", "Al", "N", "N", "N", "N", "Al", "Al", "Al", "Al", "Al", "N", "Al", "N", "Al", "N", "Al", "N", "Al", "N", "Al", "N", "Al", "N", "Al", "N", "Al", "N", "Al", "N", "Al", "N", "Al", "N", "Al", "N", "Al", "N", "Al", "N", "Al", "N", "Al", "N", "Al", "N", "Al", "N", "Al", "N", "Al", "N", "Al", "N", "Al", "N", "Al", "N", "Al", "N", "Al", "N", "Al", "N", "Al", "N", "Al", "N", "Al", "N", "Al", "N", "Al", "N", "Al", "N", "Al", "N", "Al", "N", "Al", "N", "Al", "N", "Al", "N", "Al", "N", "Al", "N", "Al", "Al", "Al", "Al", "N", "N", "N", "N", "Al", "Al", "N", "N", "N", "N", "Al", "Al", "N", "N", "Al", "Al", "Al", "Al", "N", "N", "Al", "Al", "N", "N", "N", "N", "Al", "Al", "Sn", "Sn", "Sn", "Sn", "Sn", "Sn", "Sn", "Sn", "Sn", "Sn", "Sn", "Sn", "Sn", "Sn", "Sn", "Sn", "Sn", "Sn"], "cartesian_positions_angstrom": [[-3.104, -3.1, -16.568], [-6.21, -3.1, -16.561], [-3.098, -9.886, -16.416], [-6.211, -6.698, -16.252], [-6.204, -9.886, -16.406], [-3.105, -6.7, -16.234], [-6.204, -4.629, -13.995], [-3.098, -4.62, -13.995], [-3.101, -1.571, -13.448], [-6.207, -1.574, -13.448], [-3.105, -7.952, -13.232], [-6.211, -7.945, -13.233], [-6.214, -5.036, -11.213], [-3.108, -5.036, -11.214], [-3.108, -6.903, -11.192], [-6.214, -6.902, -11.191], [-3.107, -1.84, -11.187], [-6.213, -1.841, -11.187], [-3.108, 0.005, -11.049], [-6.214, 0.005, -11.049], [-4.66, -4.386, -10.376], [-1.554, -4.386, -10.376], [-4.66, -2.485, -10.362], [-1.554, -2.485, -10.362], [-7.766, -7.447, -10.297], [-4.66, -7.447, -10.297], [-4.662, -9.328, -10.261], [-7.767, -9.328, -10.261], [-7.766, -4.96, -8.52], [-4.66, -4.96, -8.52], [-4.66, -1.905, -8.548], [-1.554, -1.905, -8.548], [-7.766, -6.852, -8.519], [-4.66, -6.852, -8.519], [-1.554, -0.01, -8.46], [-4.66, -0.01, -8.46], [-3.107, -4.375, -7.642], [-6.213, -4.375, -7.642], [-3.107, -9.349, -7.609], [-6.213, -9.349, -7.609], [-6.212, -2.481, -7.629], [-3.107, -2.481, -7.629], [-6.213, -7.444, -7.613], [-3.107, -7.444, -7.613], [-3.106, -4.96, -5.823], [-3.106, -6.857, -5.833], [-6.212, -4.96, -5.823], [-6.212, -6.857, -5.833], [-3.106, -9.938, -5.808], [-6.212, -1.889, -5.841], [-6.212, -9.938, -5.808], [-3.106, -1.888, -5.841], [-4.659, -7.446, -4.931], [-4.659, -9.345, -4.931], [-7.765, -7.446, -4.931], [-7.765, -9.345, -4.931], [-1.553, -2.472, -4.931], [-1.553, -4.371, -4.931], [-4.659, -2.472, -4.931], [-4.659, -4.371, -4.931], [-1.553, -4.959, -3.138], [-7.765, -6.858, -3.138], [-4.659, -4.959, -3.138], [-4.659, -6.858, -3.138], [-7.765, -9.932, -3.138], [-4.659, -1.885, -3.138], [-4.659, -9.932, -3.138], [-1.553, -1.885, -3.138], [-3.106, -7.446, -2.242], [-3.106, -9.345, -2.242], [-6.212, -7.446, -2.242], [-6.212, -9.345, -2.242], [-6.212, -2.472, -2.242], [-6.212, -4.371, -2.242], [-3.106, -2.472, -2.242], [-3.106, -4.371, -2.242], [-6.212, -4.959, -0.448], [-6.212, -6.858, -0.448], [-3.106, -4.959, -0.448], [-3.106, -6.858, -0.448], [-6.212, -9.932, -0.448], [-3.106, -1.885, -0.448], [-3.106, -9.932, -0.448], [-6.212, -1.885, -0.448], [-7.765, -7.446, 0.448], [-7.765, -9.345, 0.448], [-4.659, -7.446, 0.448], [-4.659, -9.345, 0.448], [-4.659, -2.472, 0.448], [-4.659, -4.371, 0.448], [-1.553, -2.472, 0.448], [-1.553, -4.371, 0.448], [-4.659, -4.959, 2.242], [-4.659, -6.858, 2.242], [-1.553, -4.959, 2.242], [-7.765, -6.858, 2.242], [-4.659, -9.932, 2.242], [-1.553, -1.885, 2.242], [-7.765, -9.932, 2.242], [-4.659, -1.885, 2.242], [-6.212, -7.446, 3.138], [-6.212, -9.345, 3.138], [-3.106, -7.446, 3.138], [-3.106, -9.345, 3.138], [-3.106, -2.472, 3.138], [-3.106, -4.371, 3.138], [-6.212, -2.472, 3.138], [-6.212, -4.371, 3.138], [-3.106, -4.959, 4.931], [-3.106, -6.858, 4.931], [-6.212, -4.959, 4.931], [-6.212, -6.858, 4.931], [-3.106, -9.932, 4.931], [-6.212, -1.885, 4.931], [-6.212, -9.932, 4.931], [-3.106, -1.885, 4.931], [-4.659, -7.45, 5.808], [-4.659, -9.348, 5.842], [-7.764, -7.45, 5.808], [-7.765, -9.348, 5.842], [-1.553, -2.472, 5.822], [-1.553, -4.369, 5.833], [-4.659, -2.472, 5.822], [-4.659, -4.369, 5.833], [-7.764, -4.956, 7.611], [-4.658, -4.956, 7.611], [-1.552, 0.008, 7.631], [-4.658, 0.008, 7.631], [-4.658, -6.86, 7.608], [-7.764, -6.86, 7.609], [-4.658, -1.886, 7.64], [-1.552, -1.886, 7.64], [-3.105, -7.469, 8.46], [-6.21, -7.469, 8.46], [-3.105, -4.362, 8.517], [-6.211, -4.362, 8.517], [-3.105, -9.363, 8.551], [-6.211, -9.364, 8.551], [-6.21, -2.47, 8.519], [-3.104, -2.47, 8.519], [-3.104, -6.838, 10.26], [-6.211, -6.838, 10.26], [-3.105, -4.957, 10.294], [-6.21, -4.957, 10.294], [-6.21, 0.006, 10.369], [-3.104, 0.006, 10.369], [-3.105, -1.896, 10.373], [-6.21, -1.896, 10.373], [-4.658, -7.453, 11.047], [-7.764, -7.453, 11.047], [-7.764, -9.297, 11.194], [-4.658, -9.297, 11.194], [-4.658, -4.411, 11.189], [-1.552, -4.411, 11.187], [-1.552, -2.543, 11.209], [-4.658, -2.543, 11.211], [-4.66, -5.447, 13.224], [-7.766, -5.438, 13.223], [-7.759, -8.978, 13.466], [-4.653, -8.978, 13.466], [-1.54, -2.079, 13.971], [-4.646, -2.073, 13.971], [-4.648, -4.189, 16.188], [-7.738, -7.487, 16.538], [-1.542, -4.182, 16.2], [-4.633, -7.492, 16.561], [-1.54, -0.711, 16.599], [-4.646, -0.712, 16.604], [-4.645, -9.015, 19.397], [-4.643, -2.446, 19.136], [-7.75, -5.618, 19.068], [-4.644, -5.604, 19.07], [-7.751, -8.997, 19.39], [-1.537, -2.442, 19.135]]}, "structure_relaxed_in_r2scan": {"lattice_angstrom": [[-6.212, 0.0, 0.0], [-3.106, -9.947, 0.0], [-1.574, -3.822, 37.972]], "species": ["Sn", "Sn", "Sn", "Sn", "Sn", "Sn", "Sn", "Sn", "Sn", "Sn", "Sn", "Sn", "Al", "Al", "N", "N", "N", "N", "Al", "Al", "N", "N", "Al", "Al", "Al", "Al", "N", "N", "Al", "Al", "N", "N", "N", "N", "Al", "Al", "N", "N", "N", "N", "Al", "Al", "Al", "Al", "Al", "N", "Al", "N", "Al", "N", "Al", "N", "Al", "N", "Al", "N", "Al", "N", "Al", "N", "Al", "N", "Al", "N", "Al", "N", "Al", "N", "Al", "N", "Al", "N", "Al", "N", "Al", "N", "Al", "N", "Al", "N", "Al", "N", "Al", "N", "Al", "N", "Al", "N", "Al", "N", "Al", "N", "Al", "N", "Al", "N", "Al", "N", "Al", "N", "Al", "N", "Al", "N", "Al", "N", "Al", "N", "Al", "N", "Al", "N", "Al", "N", "Al", "N", "Al", "N", "Al", "N", "Al", "N", "Al", "N", "Al", "Al", "Al", "Al", "N", "N", "N", "N", "Al", "Al", "N", "N", "N", "N", "Al", "Al", "N", "N", "Al", "Al", "Al", "Al", "N", "N", "Al", "Al", "N", "N", "N", "N", "Al", "Al", "Sn", "Sn", "Sn", "Sn", "Sn", "Sn", "Sn", "Sn", "Sn", "Sn", "Sn", "Sn", "Sn", "Sn", "Sn", "Sn", "Sn", "Sn"], "cartesian_positions_angstrom": [[-3.13, -3.112, -16.628], [-6.236, -3.111, -16.625], [-3.083, -10.072, -16.156], [-6.214, -6.972, -16.049], [-6.19, -10.074, -16.156], [-3.108, -6.971, -16.042], [-6.17, -4.628, -14.019], [-3.065, -4.625, -14.019], [-3.111, -1.687, -13.461], [-6.217, -1.69, -13.461], [-3.105, -8.001, -13.154], [-6.21, -7.998, -13.155], [-6.212, -5.004, -11.258], [-3.106, -5.004, -11.258], [-3.109, -6.863, -11.16], [-6.215, -6.864, -11.16], [-3.107, -1.803, -11.191], [-6.213, -1.803, -11.192], [-3.104, 0.048, -11.089], [-6.209, 0.048, -11.089], [-4.658, -4.357, -10.38], [-1.552, -4.357, -10.38], [-4.66, -2.459, -10.374], [-1.554, -2.459, -10.374], [-7.767, -7.421, -10.294], [-4.661, -7.421, -10.294], [-4.657, -9.309, -10.251], [-7.763, -9.309, -10.25], [-7.765, -4.944, -8.547], [-4.659, -4.944, -8.546], [-4.66, -1.89, -8.544], [-1.554, -1.89, -8.544], [-7.766, -6.836, -8.504], [-4.66, -6.837, -8.504], [-1.553, 0.006, -8.478], [-4.658, 0.006, -8.478], [-3.106, -4.365, -7.644], [-6.212, -4.365, -7.644], [-3.106, -9.339, -7.604], [-6.212, -9.339, -7.604], [-6.212, -2.472, -7.639], [-3.106, -2.472, -7.639], [-6.213, -7.433, -7.616], [-3.107, -7.433, -7.616], [-3.106, -4.955, -5.837], [-3.106, -6.853, -5.825], [-6.212, -4.955, -5.837], [-6.212, -6.853, -5.825], [-3.106, -9.935, -5.818], [-6.212, -1.886, -5.838], [-6.212, -9.935, -5.818], [-3.106, -1.886, -5.838], [-4.659, -7.446, -4.931], [-4.659, -9.345, -4.931], [-7.765, -7.446, -4.931], [-7.765, -9.345, -4.931], [-1.553, -2.472, -4.931], [-1.553, -4.371, -4.931], [-4.659, -2.472, -4.931], [-4.659, -4.371, -4.931], [-1.553, -4.959, -3.138], [-7.765, -6.858, -3.138], [-4.659, -4.959, -3.138], [-4.659, -6.858, -3.138], [-7.765, -9.932, -3.138], [-4.659, -1.885, -3.138], [-4.659, -9.932, -3.138], [-1.553, -1.885, -3.138], [-3.106, -7.446, -2.242], [-3.106, -9.345, -2.242], [-6.212, -7.446, -2.242], [-6.212, -9.345, -2.242], [-6.212, -2.472, -2.242], [-6.212, -4.371, -2.242], [-3.106, -2.472, -2.242], [-3.106, -4.371, -2.242], [-6.212, -4.959, -0.448], [-6.212, -6.858, -0.448], [-3.106, -4.959, -0.448], [-3.106, -6.858, -0.448], [-6.212, -9.932, -0.448], [-3.106, -1.885, -0.448], [-3.106, -9.932, -0.448], [-6.212, -1.885, -0.448], [-7.765, -7.446, 0.448], [-7.765, -9.345, 0.448], [-4.659, -7.446, 0.448], [-4.659, -9.345, 0.448], [-4.659, -2.472, 0.448], [-4.659, -4.371, 0.448], [-1.553, -2.472, 0.448], [-1.553, -4.371, 0.448], [-4.659, -4.959, 2.242], [-4.659, -6.858, 2.242], [-1.553, -4.959, 2.242], [-7.765, -6.858, 2.242], [-4.659, -9.932, 2.242], [-1.553, -1.885, 2.242], [-7.765, -9.932, 2.242], [-4.659, -1.885, 2.242], [-6.212, -7.446, 3.138], [-6.212, -9.345, 3.138], [-3.106, -7.446, 3.138], [-3.106, -9.345, 3.138], [-3.106, -2.472, 3.138], [-3.106, -4.371, 3.138], [-6.212, -2.472, 3.138], [-6.212, -4.371, 3.138], [-3.106, -4.959, 4.931], [-3.106, -6.858, 4.931], [-6.212, -4.959, 4.931], [-6.212, -6.858, 4.931], [-3.106, -9.932, 4.931], [-6.212, -1.885, 4.931], [-6.212, -9.932, 4.931], [-3.106, -1.885, 4.931], [-4.659, -7.449, 5.814], [-4.659, -9.347, 5.84], [-7.765, -7.449, 5.814], [-7.765, -9.347, 5.84], [-1.553, -2.468, 5.838], [-1.553, -4.365, 5.827], [-4.659, -2.468, 5.838], [-4.659, -4.365, 5.827], [-7.763, -4.944, 7.62], [-4.657, -4.944, 7.62], [-1.551, 0.015, 7.644], [-4.657, 0.015, 7.644], [-4.658, -6.852, 7.596], [-7.764, -6.852, 7.596], [-4.657, -1.878, 7.646], [-1.552, -1.878, 7.646], [-3.105, -7.456, 8.465], [-6.211, -7.456, 8.465], [-3.104, -4.348, 8.513], [-6.21, -4.348, 8.513], [-3.104, -9.352, 8.551], [-6.21, -9.352, 8.551], [-6.21, -2.456, 8.548], [-3.104, -2.456, 8.548], [-3.106, -6.82, 10.228], [-6.212, -6.82, 10.228], [-3.103, -4.933, 10.306], [-6.209, -4.933, 10.306], [-6.209, 0.031, 10.393], [-3.103, 0.031, 10.393], [-3.104, -1.873, 10.384], [-6.21, -1.873, 10.384], [-4.659, -7.419, 11.052], [-7.765, -7.42, 11.052], [-7.761, -9.257, 11.209], [-4.655, -9.257, 11.21], [-4.655, -4.383, 11.188], [-1.549, -4.383, 11.188], [-1.551, -2.523, 11.254], [-4.657, -2.523, 11.254], [-4.66, -5.645, 13.142], [-7.766, -5.644, 13.141], [-7.744, -9.037, 13.508], [-4.638, -9.04, 13.508], [-1.533, -2.004, 13.975], [-4.64, -2.001, 13.975], [-4.678, -4.415, 15.77], [-7.815, -7.772, 16.436], [-1.572, -4.419, 15.77], [-4.71, -7.778, 16.445], [-1.639, -0.877, 16.688], [-4.745, -0.872, 16.69], [-4.753, -9.146, 19.378], [-4.566, -2.622, 19.036], [-7.642, -5.599, 18.604], [-4.536, -5.594, 18.604], [-7.859, -9.138, 19.375], [-1.46, -2.624, 19.035]]}}, {"contact_face": "(110)", "contact_strains_percent": [0.0, -6.8], "area_angstrom2": 61.8, "formula": "Al72N72Sn41", "electron_barrier_eV": 2.51, "hole_barrier_eV": 3.1, "interface_energy_J_per_m2": 1.98, "k_mesh": [4, 4, 1], "largest_force_eV_per_angstrom": 0.07, "relaxation_settled": true, "thickest_mixed_layer_angstrom": 0.0, "contact_atoms": 41, "contact_atoms_over_3.6_angstrom_from_the_semiconductors": 30, "structure_from_the_learned_potential": {"lattice_angstrom": [[6.212, 0.0, 0.0], [0.0, 9.947, 0.0], [2.892, 0.994, 43.202]], "species": ["Sn", "Sn", "Sn", "Sn", "Sn", "Sn", "Sn", "Sn", "Sn", "Sn", "N", "Al", "N", "Al", "Al", "N", "N", "Al", "N", "N", "Al", "Al", "Al", "Al", "N", "N", "Al", "Al", "N", "N", "N", "N", "Al", "Al", "N", "N", "N", "N", "Al", "Al", "Al", "Al", "Al", "N", "Al", "N", "Al", "N", "Al", "N", "Al", "N", "Al", "N", "Al", "N", "Al", "N", "Al", "N", "Al", "N", "Al", "N", "Al", "N", "Al", "N", "Al", "N", "Al", "N", "Al", "N", "Al", "N", "Al", "N", "Al", "N", "Al", "N", "Al", "N", "Al", "N", "Al", "N", "Al", "N", "Al", "N", "Al", "N", "Al", "N", "Al", "N", "Al", "N", "Al", "N", "Al", "N", "Al", "N", "Al", "N", "Al", "N", "Al", "N", "Al", "N", "Al", "N", "Al", "N", "Al", "N", "Al", "N", "Al", "Al", "Al", "Al", "N", "N", "N", "N", "Al", "Al", "N", "N", "N", "Al", "Al", "N", "Al", "Al", "N", "N", "Al", "Al", "N", "N", "Al", "Al", "N", "N", "Al", "N", "N", "Al", "Sn", "Sn", "Sn", "Sn", "Sn", "Sn", "Sn", "Sn", "Sn", "Sn", "Sn", "Sn", "Sn", "Sn", "Sn", "Sn", "Sn", "Sn", "Sn", "Sn", "Sn", "Sn", "Sn", "Sn", "Sn", "Sn", "Sn", "Sn", "Sn", "Sn", "Sn"], "cartesian_positions_angstrom": [[5.281, 7.12, -16.322], [-0.072, 0.57, -16.118], [1.823, 4.622, -16.168], [3.124, 9.107, -15.544], [4.356, 3.08, -15.442], [5.971, 5.195, -14.118], [0.065, 8.258, -13.386], [0.082, 1.948, -13.195], [3.044, 7.109, -13.224], [3.049, 1.834, -13.167], [3.107, 3.099, -11.245], [3.105, 4.962, -11.231], [3.101, 8.068, -11.204], [6.208, 4.909, -11.204], [3.108, 9.931, -11.164], [0.003, 3.052, -11.188], [6.21, 8.104, -11.154], [6.204, 9.964, -11.053], [1.542, 5.567, -10.371], [4.664, 5.567, -10.369], [4.646, 2.499, -10.322], [4.66, 7.467, -10.33], [1.568, 2.505, -10.312], [1.546, 7.468, -10.323], [1.569, 0.611, -10.278], [4.637, 0.609, -10.27], [1.552, 4.98, -8.518], [4.657, 4.979, -8.518], [4.654, 3.089, -8.534], [1.557, 3.091, -8.53], [1.555, 8.049, -8.53], [4.654, 8.047, -8.533], [1.558, 9.948, -8.474], [4.65, 9.947, -8.471], [-0.002, 5.572, -7.643], [3.104, 5.572, -7.644], [-0.001, 0.6, -7.617], [3.104, 0.602, -7.605], [-0.001, 2.501, -7.623], [6.21, 7.468, -7.622], [3.105, 7.466, -7.619], [3.106, 2.502, -7.615], [3.106, 0.011, -5.808], [3.106, 8.058, -5.836], [3.106, 4.987, -5.823], [3.106, 3.091, -5.835], [6.212, 0.012, -5.813], [6.212, 8.059, -5.839], [6.212, 4.987, -5.824], [6.212, 3.089, -5.839], [1.553, 7.475, -4.931], [1.553, 5.576, -4.931], [1.553, 2.501, -4.931], [1.553, 0.602, -4.931], [4.659, 7.475, -4.931], [4.659, 5.576, -4.931], [4.659, 2.501, -4.931], [4.659, 0.602, -4.931], [4.659, 0.014, -3.138], [4.659, 8.062, -3.138], [4.659, 4.988, -3.138], [4.659, 3.089, -3.138], [1.553, 0.014, -3.138], [1.553, 8.062, -3.138], [1.553, 4.988, -3.138], [1.553, 3.089, -3.138], [3.106, 7.475, -2.242], [3.106, 5.576, -2.242], [3.106, 2.501, -2.242], [3.106, 0.602, -2.242], [6.212, 7.475, -2.242], [6.212, 5.576, -2.242], [6.212, 2.501, -2.242], [6.212, 0.602, -2.242], [6.212, 0.014, -0.448], [6.212, 8.062, -0.448], [6.212, 4.988, -0.448], [6.212, 3.089, -0.448], [3.106, 0.014, -0.448], [3.106, 8.062, -0.448], [3.106, 4.988, -0.448], [3.106, 3.089, -0.448], [4.659, 7.475, 0.448], [4.659, 5.576, 0.448], [4.659, 2.501, 0.448], [4.659, 0.602, 0.448], [1.553, 7.475, 0.448], [1.553, 5.576, 0.448], [1.553, 2.501, 0.448], [1.553, 0.602, 0.448], [1.553, 0.014, 2.242], [1.553, 8.062, 2.242], [1.553, 4.988, 2.242], [1.553, 3.089, 2.242], [4.659, 0.014, 2.242], [4.659, 8.062, 2.242], [4.659, 4.988, 2.242], [4.659, 3.089, 2.242], [6.212, 7.475, 3.138], [6.212, 5.576, 3.138], [6.212, 2.501, 3.138], [6.212, 0.602, 3.138], [3.106, 7.475, 3.138], [3.106, 5.576, 3.138], [3.106, 2.501, 3.138], [3.106, 0.602, 3.138], [3.106, 0.014, 4.931], [3.106, 8.062, 4.931], [3.106, 4.988, 4.931], [3.106, 3.089, 4.931], [6.212, 0.014, 4.931], [6.212, 8.062, 4.931], [6.212, 4.988, 4.931], [6.212, 3.089, 4.931], [1.553, 7.471, 5.81], [1.553, 5.573, 5.842], [1.553, 2.503, 5.823], [1.552, 0.605, 5.832], [4.659, 7.471, 5.809], [4.659, 5.572, 5.842], [4.659, 2.503, 5.825], [4.658, 0.605, 5.833], [1.553, 9.962, 7.608], [4.659, 9.966, 7.612], [4.66, 4.98, 7.629], [1.554, 4.983, 7.63], [4.659, 8.062, 7.61], [1.554, 8.059, 7.614], [1.555, 3.089, 7.643], [4.661, 3.086, 7.647], [3.11, 7.453, 8.466], [6.21, 7.452, 8.465], [0.003, 0.61, 8.514], [3.102, 0.61, 8.514], [3.108, 5.558, 8.546], [3.104, 2.502, 8.522], [0.006, 2.502, 8.522], [6.211, 5.557, 8.546], [0.002, 9.961, 10.288], [3.1, 9.961, 10.288], [3.11, 8.081, 10.271], [6.21, 8.08, 10.269], [3.11, 4.981, 10.358], [6.211, 4.981, 10.36], [3.105, 3.08, 10.38], [0.01, 3.081, 10.381], [1.552, 7.462, 11.043], [4.66, 7.479, 11.083], [4.656, 0.565, 11.153], [1.555, 5.618, 11.176], [4.664, 2.423, 11.188], [1.549, 0.568, 11.193], [4.659, 5.623, 11.191], [1.558, 2.439, 11.238], [4.659, 9.669, 13.253], [1.561, 9.462, 13.215], [1.544, 5.898, 13.429], [4.644, 5.875, 13.457], [4.716, 2.863, 13.943], [1.619, 2.868, 14.102], [1.231, 0.624, 16.182], [3.73, 8.683, 16.448], [2.287, 4.608, 16.483], [6.279, 6.812, 16.366], [4.951, 2.396, 16.749], [2.554, 2.103, 18.483], [4.033, 6.146, 18.38], [5.221, 9.869, 18.694], [0.192, 4.192, 18.551], [1.54, 8.087, 18.567], [1.362, 5.937, 20.736], [2.638, 9.888, 20.645], [3.766, 3.864, 20.603], [5.006, 7.658, 20.845], [6.212, 1.857, 20.727], [4.049, 1.297, 22.924], [5.297, 5.062, 22.905], [0.481, 9.202, 22.772], [1.655, 3.362, 22.737], [2.928, 7.357, 22.931], [2.526, 5.172, 24.938], [4.149, 9.154, 25.202], [4.864, 3.024, 25.322], [6.227, 7.023, 24.972], [1.06, 1.327, 24.76]]}, "structure_relaxed_in_r2scan": {"lattice_angstrom": [[6.212, 0.0, 0.0], [0.0, 9.947, 0.0], [2.836, 1.024, 43.396]], "species": ["Sn", "Sn", "Sn", "Sn", "Sn", "Sn", "Sn", "Sn", "Sn", "Sn", "N", "Al", "N", "Al", "Al", "N", "N", "Al", "N", "N", "Al", "Al", "Al", "Al", "N", "N", "Al", "Al", "N", "N", "N", "N", "Al", "Al", "N", "N", "N", "N", "Al", "Al", "Al", "Al", "Al", "N", "Al", "N", "Al", "N", "Al", "N", "Al", "N", "Al", "N", "Al", "N", "Al", "N", "Al", "N", "Al", "N", "Al", "N", "Al", "N", "Al", "N", "Al", "N", "Al", "N", "Al", "N", "Al", "N", "Al", "N", "Al", "N", "Al", "N", "Al", "N", "Al", "N", "Al", "N", "Al", "N", "Al", "N", "Al", "N", "Al", "N", "Al", "N", "Al", "N", "Al", "N", "Al", "N", "Al", "N", "Al", "N", "Al", "N", "Al", "N", "Al", "N", "Al", "N", "Al", "N", "Al", "N", "Al", "N", "Al", "Al", "Al", "Al", "N", "N", "N", "N", "Al", "Al", "N", "N", "N", "Al", "Al", "N", "Al", "Al", "N", "N", "Al", "Al", "N", "N", "Al", "Al", "N", "N", "Al", "N", "N", "Al", "Sn", "Sn", "Sn", "Sn", "Sn", "Sn", "Sn", "Sn", "Sn", "Sn", "Sn", "Sn", "Sn", "Sn", "Sn", "Sn", "Sn", "Sn", "Sn", "Sn", "Sn", "Sn", "Sn", "Sn", "Sn", "Sn", "Sn", "Sn", "Sn", "Sn", "Sn"], "cartesian_positions_angstrom": [[5.328, 6.97, -16.409], [-0.146, 0.645, -16.107], [1.636, 4.105, -16.038], [3.545, 9.086, -15.2], [4.469, 3.082, -15.295], [5.81, 5.327, -14.019], [0.119, 8.173, -13.417], [0.07, 1.868, -13.182], [3.035, 7.03, -13.213], [3.009, 1.797, -13.195], [3.101, 3.109, -11.234], [3.102, 4.96, -11.234], [3.109, 8.08, -11.202], [6.204, 4.916, -11.23], [3.112, 9.941, -11.174], [0.002, 3.063, -11.177], [6.214, 8.121, -11.16], [6.2, 9.98, -11.092], [1.537, 5.575, -10.361], [4.662, 5.574, -10.355], [4.643, 2.505, -10.336], [4.663, 7.476, -10.346], [1.566, 2.51, -10.323], [1.551, 7.48, -10.339], [1.569, 0.612, -10.272], [4.637, 0.612, -10.257], [1.549, 4.984, -8.536], [4.658, 4.983, -8.536], [4.653, 3.092, -8.526], [1.557, 3.093, -8.52], [1.555, 8.052, -8.524], [4.657, 8.05, -8.526], [1.558, 9.951, -8.492], [4.651, 9.949, -8.485], [-0.002, 5.572, -7.636], [3.104, 5.572, -7.639], [-0.0, 0.599, -7.612], [3.104, 0.601, -7.601], [-0.002, 2.502, -7.632], [6.211, 7.47, -7.63], [3.106, 7.468, -7.628], [3.106, 2.502, -7.622], [3.105, 0.01, -5.818], [3.106, 8.059, -5.831], [3.106, 4.988, -5.835], [3.106, 3.091, -5.828], [6.212, 0.012, -5.823], [6.212, 8.06, -5.832], [6.212, 4.986, -5.835], [6.211, 3.089, -5.833], [1.553, 7.475, -4.931], [1.553, 5.576, -4.931], [1.553, 2.501, -4.931], [1.553, 0.602, -4.931], [4.659, 7.475, -4.931], [4.659, 5.576, -4.931], [4.659, 2.501, -4.931], [4.659, 0.602, -4.931], [4.659, 0.014, -3.138], [4.659, 8.062, -3.138], [4.659, 4.988, -3.138], [4.659, 3.089, -3.138], [1.553, 0.014, -3.138], [1.553, 8.062, -3.138], [1.553, 4.988, -3.138], [1.553, 3.089, -3.138], [3.106, 7.475, -2.242], [3.106, 5.576, -2.242], [3.106, 2.501, -2.242], [3.106, 0.602, -2.242], [6.212, 7.475, -2.242], [6.212, 5.576, -2.242], [6.212, 2.501, -2.242], [6.212, 0.602, -2.242], [6.212, 0.014, -0.448], [6.212, 8.062, -0.448], [6.212, 4.988, -0.448], [6.212, 3.089, -0.448], [3.106, 0.014, -0.448], [3.106, 8.062, -0.448], [3.106, 4.988, -0.448], [3.106, 3.089, -0.448], [4.659, 7.475, 0.448], [4.659, 5.576, 0.448], [4.659, 2.501, 0.448], [4.659, 0.602, 0.448], [1.553, 7.475, 0.448], [1.553, 5.576, 0.448], [1.553, 2.501, 0.448], [1.553, 0.602, 0.448], [1.553, 0.014, 2.242], [1.553, 8.062, 2.242], [1.553, 4.988, 2.242], [1.553, 3.089, 2.242], [4.659, 0.014, 2.242], [4.659, 8.062, 2.242], [4.659, 4.988, 2.242], [4.659, 3.089, 2.242], [6.212, 7.475, 3.138], [6.212, 5.576, 3.138], [6.212, 2.501, 3.138], [6.212, 0.602, 3.138], [3.106, 7.475, 3.138], [3.106, 5.576, 3.138], [3.106, 2.501, 3.138], [3.106, 0.602, 3.138], [3.106, 0.014, 4.931], [3.106, 8.062, 4.931], [3.106, 4.988, 4.931], [3.106, 3.089, 4.931], [6.212, 0.014, 4.931], [6.212, 8.062, 4.931], [6.212, 4.988, 4.931], [6.212, 3.089, 4.931], [1.553, 7.47, 5.819], [1.553, 5.573, 5.833], [1.554, 2.503, 5.836], [1.553, 0.605, 5.824], [4.659, 7.471, 5.818], [4.659, 5.572, 5.833], [4.659, 2.503, 5.838], [4.659, 0.605, 5.826], [1.553, 9.967, 7.616], [4.659, 9.971, 7.621], [4.661, 4.982, 7.634], [1.555, 4.985, 7.636], [4.66, 8.066, 7.601], [1.555, 8.061, 7.606], [1.556, 3.091, 7.637], [4.662, 3.087, 7.643], [3.112, 7.458, 8.48], [6.209, 7.458, 8.476], [0.005, 0.615, 8.506], [3.102, 0.614, 8.508], [3.11, 5.563, 8.534], [3.105, 2.507, 8.543], [0.008, 2.507, 8.542], [6.212, 5.563, 8.533], [0.002, 9.976, 10.301], [3.1, 9.976, 10.304], [3.115, 8.09, 10.255], [6.208, 8.091, 10.246], [3.114, 4.991, 10.367], [6.212, 4.991, 10.367], [3.107, 3.088, 10.372], [0.016, 3.089, 10.37], [1.552, 7.492, 11.059], [4.666, 7.497, 11.11], [4.657, 0.583, 11.144], [1.557, 5.648, 11.158], [4.67, 2.438, 11.22], [1.548, 0.579, 11.2], [4.662, 5.643, 11.181], [1.561, 2.449, 11.275], [4.651, 9.563, 13.231], [1.566, 9.336, 13.185], [1.533, 5.872, 13.421], [4.641, 5.867, 13.48], [4.647, 2.947, 13.909], [1.627, 2.981, 14.042], [1.46, 0.636, 15.88], [4.327, 9.349, 16.425], [2.265, 4.803, 16.459], [6.09, 6.868, 16.248], [5.147, 2.243, 16.593], [2.638, 2.328, 18.276], [4.165, 6.221, 18.44], [5.16, 9.788, 19.329], [0.139, 4.106, 18.501], [1.725, 8.247, 18.057], [1.583, 6.175, 20.439], [2.342, 10.114, 20.306], [3.581, 3.891, 20.691], [5.156, 7.42, 21.039], [6.211, 2.11, 20.737], [3.658, 0.682, 23.364], [5.23, 5.003, 22.949], [0.055, 9.08, 23.418], [1.576, 3.577, 22.862], [2.671, 7.769, 22.693], [2.674, 5.709, 24.844], [4.478, 9.222, 26.042], [4.57, 2.977, 25.178], [5.98, 6.704, 25.328], [0.975, 1.508, 24.885]]}}], "notes_on_the_results": {"known_limit": "This design's search didn't favour stoichiometric faces.", "notes": ["in cell 1 the thin contact has sheared, changed its structure or lost its order, as most atoms in its middle have left its crystal's sites, and the interface energy includes what that gained"]}, "run_times": ["structure search with the learned potential PET-MAD, 3 runs (174 to 185 atoms): 524 to 913 s each on 16 vCPUs (AMD EPYC, Intel Xeon).", "r²SCAN relaxation in our DFT code, 3 runs (174 to 185 atoms): 189 to 657 s each on 16 vCPUs (AMD EPYC, Intel Xeon).", "r²SCAN single point in our DFT code (180 atoms): 1,091 s on 16 vCPUs (AMD EPYC).", "r²SCAN single point in our DFT code, 2 runs (174 to 185 atoms): 119 to 176 s each on 16 vCPUs (AMD EPYC)."]}